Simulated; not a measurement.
{"title": "A matched pair for the selective deposition of HfO₂: Hf(NEtMe)₄, with no inhibitor, on NiSi(010) and on SiO₂", "precursor": "Hf(NEtMe)₄ [tetrakis(ethylmethylamido)hafnium]", "series": ["Selective deposition: Hf(NEtMe)₄ [tetrakis(ethylmethylamido)hafnium], with no inhibitor, on two surfaces. The first is each member in turn, and the second is amorphous SiO₂ with 4.1 OH per nm²", "Selective deposition: each precursor, with no inhibitor, on two surfaces. The first is bare NiSi(010), in the setting Pnma, whose b is the shortest axis, and the second is amorphous SiO₂ with 4.1 OH per nm²"], "method": "Plane-wave PAW DFT, on periodic slabs. Learned potentials quenched any glass and proposed the poses and paths, and r²SCAN+rVV10 refined the lowest, so it gives the structures, bond lengths and charges. The other functionals' energies are single points on those structures, with hybrids only where the slab has a gap. A lower pose or path may exist, and only a few sorts of first reaction were searched.", "known_errors": "Such calculations failed our test of whether they predict a measured selectivity. A kinetic rule, which we fixed beforehand, turned their energies into a call of growth on one surface, on the other, or with no selectivity. It was right for 22 of 50 published cases (44%), where always saying “no selectivity” is right for 25. Of the 25 selective cases it got 6 and had 3 backwards, and it called 9 of the other 25 selective. Where all the functionals agreed it was right for 19 of 38. On 24 further cases it got 11, as does that same guess. This tests the slabs, the energies and that rule together, and says nothing of any one energy's accuracy. The simpler comparisons of rates that are given here weren't tested themselves, and neither they nor the methods' agreement should be read as a forecast of whether or where a film grows. Each surface is one small, ideal patch, which is taken to stay as it is. A rate is that of the most reactive site that was found, however scarce, so a face with few such sites can seem as reactive as one with many. Steps, grain boundaries, dirt, later reactions, the precursor's decomposition in the gas and the growth of nuclei are left out, so a ratio of first steps' rates isn't a film's selectivity. This method's transition states missed our check against measurements: r²SCAN+rVV10 put 18 of 19, mostly of small molecules on silicon and metals, lower against the gas than experiments do, and was off by 0.38 eV on average (76% of their mean size, or 3.7 decades in a rate at 250 °C), and rev-vdW-DF2 by 0.30 eV (59%). A second check judged r²SCAN+rVV10's mean errors by pass marks that we fixed beforehand. Its measurements are mostly of small molecules, and its desorptions mostly of weakly bound ones, near 200 K. The 55 free-energy barriers to desorption from metals were 22% off, mostly too high, which passes, but is no better than guessing one value for all (rev-vdW-DF2 was 30% off, mostly too low, and misses). Without Au and Ag r²SCAN+rVV10's error is 32%, which would miss. The 31 on bare oxides and graphite were 18% off, which passes (rev-vdW-DF2 was 29% off, and misses). The 20 prefactors of desorption were 1.5 decades off, mostly too high, which only just passes, but is no better than guessing one value for all. The 16 free-energy barriers to a first reaction on metals were 26% off, mostly too low, which misses (rev-vdW-DF2 was 26% off, mostly too low, and misses). The 14 free-energy barriers to a layer's decomposition on metals were 51% off, mostly too high, which misses, and is no better than guessing one value for all (rev-vdW-DF2 was 50% off, and misses). The worst was four times too high, in a perfect layer that left its fragments no free site, and 3 more layers gave no value. The 10 chances that a precursor reacts at a collision were 4.2 decades off, too high in 8, which misses, and is no better than guessing one value for all (rev-vdW-DF2 was 4.0 decades off, too high in 8, and misses). About half of those references are our estimates from the dose that saturates a face, whereas the calculation is for its best site. The 12 chances that H₂ or CH₄ reacts at a collision with a metal were 1.6 decades off, too high in 12, which passes (rev-vdW-DF2 was 1.0 decades off, too high in 10, and passes). The 43 full layers' densities were 27% off, which misses. On metals the outcome was right for 42 of 43 molecules that react on heating, and 18 of 27 that leave whole, which misses. Another 5 of its slowest cases hadn't ended. No rate was checked for a precursor of Mo, Ru or Hf, on a native oxide, or for any precursor on a layer. The NiSi(010) slab isn't in its lowest form. The values here count from the slab as it was prepared, unless they say otherwise. We didn't test whether a state has taken a lower form. The SiO₂ slab isn't in its lowest form. The values here count from the slab as it was prepared, unless they say otherwise.", "definitions": "Energies are electronic ones, in eV, with no zero-point term. A binding energy, a top and a reaction energy count from the surface and the molecule apart, and are negative where they lie lower. A reaction's top is its highest saddle, or what stands in for one, and its products may lie higher still. Its barrier is that top above the whole molecule's bound state, as it's given. No barrier was searched between that state and the gas or a path's start, so the desorption barrier is taken as the binding's size. A reaction's values are those of the site where its path was followed, and its product may lie lower at another. A table of the fastest reaction's rates takes each method's own fastest at each temperature. A star marks what is bound to the surface, and ·H a molecule or ligand that has taken up a hydrogen.", "rates": {"about": "Rates are by transition-state theory, from each named method's energies on r²SCAN+rVV10's structures, with a value for each temperature. The spread is the range of the methods' logarithms. rev-vdW-DF2 and optB88-vdW are close kin, so their agreement shows little. Gases are ideal, with their translation, rigid rotation, symmetry number and spin. Calculated vibrations are r²SCAN+rVV10's harmonic ones, of the whole molecule and of the surface's light atoms that it engages. A small imaginary one counts as real, and any under 50 cm⁻¹ is raised to that. Estimated vibrations come from a rule of ours, which turns a gas's rigid motions into soft vibrations and is fitted to calculated ones, so their prefactors are only typical ones. On 919 calculated states, most of them outside that fit, it misses the free energy's thermal part by 12% on average (about 13-fold in a rate at 280 °C), and by far more with bulky ligands, so it's shifted to match a like calculated state where there is one. Every site is taken to cover 0.2 nm², to match the calculated one, to ignore its neighbours and to trap each molecule that strikes it while it's empty. Desorption follows from that by detailed balance. “At once” marks a constant over kT/h, about 10¹³ s⁻¹, where this theory fails and no spread is given. A reaction's rate is how fast an unreacted site is converted for good, if that were its only reaction. A product can fall back until its by-product leaves, or until a further step uses it up, which is assumed to take a second. Only the time that a site spends unreacted is counted, so a rate can exceed that step's. A reaction with no barrier, whose product lies below the bound molecule, is taken straight from the gas, with no wait as that molecule, so its rate is an upper limit. An H atom that splits off an arriving molecule on a metal is assumed not to return. The rate includes the wait for a molecule, so it can't exceed the collisions, and methods that all reach that limit may still differ on the barrier. Tunnelling, other conformers and a weakly bound molecule's free gliding are left out, so the spread isn't the whole error. These are single steps on an ideal face, and not rates of growth.", "celsius": [150, 250, 350], "pressures_Pa": {"precursor": 10}}, "surfaces": {"NiSi(010)": {"is": "bare NiSi(010), in the setting Pnma, whose b is the shortest axis", "note": "This five-layer slab takes a (1×2) distortion of up to 0.5 Å, which is calculated and not a measured one, and an adsorbate can change it.", "work_function_eV": {"r²SCAN+rVV10": 4.79}}, "SiO₂": {"is": "amorphous SiO₂ with 4.1 OH per nm²", "note": "This is one patch of 1.5 nm² of one glass, whose sites differ from each other and from other patches'. It has strained small rings, and hollows about 5 Å deep.", "slab's_band_edges_from_the_vacuum_eV": {"r²SCAN+rVV10": {"highest_filled": -8.15, "lowest_empty": -1.93}, "HSE06-D3(BJ)": {"highest_filled": -9.09, "lowest_empty": -1.75}}}}, "precursor_on_the_clean_surfaces": {"NiSi(010)": {"cell": "2.26 nm², 160 atoms before the gas, 2×2 k-points and 510 eV", "whole_molecule": {"held_by": "2 bonds between its N and the face's Si and 1 bond between its N and the face's Ni", "shortest_distances_Å": {"its N to the face's Si": 1.9, "its N to the face's Ni": 2.05}, "its_most_stretched_bond": "Hf–N, by 10%", "bader_charge_of_the_bound_molecule_e": -0.33, "binding_energy_eV": {"r²SCAN+rVV10": -3.21, "rev-vdW-DF2": -2.54, "optB88-vdW": -2.52, "spread": "0.69 eV (21%)"}, "vibrations": "calculated"}, "fastest_reaction_by_r²SCAN+rVV10_at_250_C": {"equation": "Hf(NEtMe)₄ → HfC₉H₂₄N₃* + C₃H₈N*", "sort": "a reaction in which its Hf–N bond parts", "lengths_at_its_top_Å": {"Hf–N, parting": 2.66, "N–Si, forming": 1.88}, "bader_charge_of_the_gas's_atoms_at_its_end_e": -0.71, "top_eV": {"r²SCAN+rVV10": -2.94, "rev-vdW-DF2": -2.36, "optB88-vdW": -2.4, "spread": "0.58 eV (20%)"}, "vibrations": "calculated", "log10_prefactor_per_second_at_250_C": 13.2}, "other_reactions": [{"equation": "Hf(NEtMe)₄ → C₁₂H₃₁HfN₄* + H*, by C–H scission", "doubts": ["Some of these results are doubtful; see the notes after them."], "r²SCAN+rVV10": {"top_eV": -2.13}, "notes_on_the_results": {"doubts": ["Its reaction energy is that of a lower form of the product, to which no way was calculated."]}}, {"equation": "Hf(NEtMe)₄ → Hf(NEtMe)₃* + NEtMe*, with further changes of bonds", "doubts": ["Some of these results are doubtful; see the notes after them."], "notes_on_the_results": {"doubts": ["At 250 °C its product mostly falls back.", "Its saddle is very loose, or another motion's.", "Bonds other than its own changed too, and the energies include that.", "Its reaction energy is that of a lower form of the product, to which no way was calculated."]}}]}, "SiO₂": {"cell": "1.45 nm², 101 atoms before the gas, 1×1 k-points and 540 eV", "whole_molecule": {"held_by": "1 bond between its N and the face's Si, 1 bond between its Hf and the face's O and 1 hydrogen bond between its N and the face's H", "shortest_distances_Å": {"its N to the face's Si": 1.88, "its Hf to the face's O": 2.26, "its N to the face's H": 1.71}, "its_most_stretched_bond": "Hf–N, by 10%", "bader_charge_of_the_bound_molecule_e": 0.15, "binding_energy_eV": {"r²SCAN+rVV10": -1.71, "rev-vdW-DF2": -1.52, "optB88-vdW": -1.96, "HSE06-D3(BJ)": -1.72, "ωB97M-V": -1.78, "spread": "0.44 eV (26%)"}, "vibrations": "calculated", "desorption": {"log10_prefactor_per_second_at_250_C": 22.7, "log10_rate_constant_per_second": {"r²SCAN+rVV10": [4.2, 7.7, 10.1], "rev-vdW-DF2": [6.4, 9.5, 11.6], "optB88-vdW": [1.2, 5.3, 8.1], "HSE06-D3(BJ)": [4.0, 7.6, 10.0], "ωB97M-V": [3.2, 7.0, 9.5], "spread": [5.2, 4.2, 3.5]}}}, "fastest_reaction_by_r²SCAN+rVV10_at_250_C": {"equation": "O–H* + Hf(NEtMe)₄ → O–Hf(NEtMe)₃* + HNEtMe, with further changes of bonds", "doubts": ["Some of these results are doubtful; see the notes after them."], "sort": "exchange of its NEtMe with the face's O–H", "reaction_energy_with_the_by_product_in_the_gas_eV": {"r²SCAN+rVV10": -2.05, "rev-vdW-DF2": -2.0, "optB88-vdW": -2.23, "HSE06-D3(BJ)": -2.17, "ωB97M-V": -2.01, "spread": "0.23 eV (11%)"}, "desorption_barrier_of_the_by_product_eV": {"r²SCAN+rVV10": 1.4, "rev-vdW-DF2": 1.27, "optB88-vdW": 1.49, "HSE06-D3(BJ)": 1.35, "ωB97M-V": 1.51, "spread": "0.24 eV (17%)"}, "vibrations": "calculated", "notes_on_the_results": {"doubts": ["No barrier was found on the path to its product, so its rate is an upper limit.", "Bonds other than its own changed too, and the energies include that."]}}}}, "comparison": {"about": "These are calculated steps on ideal slabs, and no forecast of whether or where a film grows, even where the methods agree. A rule that we built on such steps called 22 of 50 published cases of selective deposition rightly (44%), where always saying “no selectivity” gets 25. What follows comes from the same states as the rates above. The precursor's uptake is how often an empty site gains it for at least a second. Where the bound molecule stays that long, every collision is assumed to count, less any that a calculated saddle before that state turns back. Otherwise it's the collisions times the chance of its likeliest reaction that leaves its central atom there. It has a range where a product can fall back or carry that atom off, or where the whole molecule, if it ignored its neighbours, would fill most sites but leaves within a second, as the further step that uses that state up takes a second or no time. Where r²SCAN+rVV10 has a by-product leave within that second, its calculated exit is the further step, and gives no range.", "log10_of_the_precursor's_uptake_on_NiSi(010)_over_that_on_SiO₂": {"r²SCAN+rVV10": [0.0, 0.0, 0.0], "rev-vdW-DF2": [0.0, 0.0, -0.7], "optB88-vdW": [0.0, 0.0, "-1.4 to 0.0"], "spread": [0.0, 0.0, 1.4]}, "at_250_C": "By r²SCAN+rVV10, on NiSi(010) the precursor binds by 3.2 eV and stays, and is assumed to be taken up at every collision, which is an upper limit, as any barrier on its way in is left out. On SiO₂ the precursor is taken up by reacting (O–H* + Hf(NEtMe)₄ → O–Hf(NEtMe)₃* + HNEtMe, with further changes of bonds), at about 10^4 s⁻¹. On SiO₂ DFT didn't search for a barrier on the way to that path's start, so the rate may be too high. Its calculated uptake is within tenfold on the two by all 3 methods. It's over 1 s⁻¹ on both by all 3 methods."}, "run_times": {"about": "Measured hours of all the calculations that this pair draws on, most of which other records share. A card is a GPU.", "programs": ["dft", "dft", "PET-MAD-S 1.6.0", "dft-python", "simple-dftd3 1.7"], "r²SCAN+rVV10": {"core_hours": 1757.66}, "rev-vdW-DF2": {"core_hours": 60.81}, "optB88-vdW": {"core_hours": 76.62}, "HSE06-D3(BJ)": {"core_hours": 1.03, "card_hours": 0.02}, "ωB97M-V": {"core_hours": 5.09, "card_hours": 0.04}, "searches, and other runs": {"core_hours": 237.76, "card_hours": 0.06}}}